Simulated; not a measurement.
{"formula": "MgCu2In", "space_group": "P6_3/mmc", "property": "relaxed structure and formation energy", "method": {"name": "r²SCAN", "program": "dft", "known_error": "On alloys and other crystals with few anions or none in our tests, it missed measured formation enthalpies by 0.05 eV per atom and volumes by 1.5% on average. Its competing phases and elements may have used any of our builds. Put on one zero, their energies agreed within 0.13 meV per atom in nine of ten, but about one magnetic run in fifty ended in another state."}, "notes": ["A learned potential took the relaxation's first steps, and DFT finished it. No distortion of lower symmetry was looked for, except any that an order of spins or orbitals brings, so the crystal may be unstable against one.", "The hull is built from a list of measured and predicted phases of these elements, in the same method. Most of those were relaxed by a learned potential and then loosely by DFT, which in a few left the potential's cell as it was.", "In our tests the cohesive energies of 22 transition metals missed by 0.4 eV per atom on average, and a compound carries its elements' errors in proportion.", "The states at the Fermi level are averaged over about 0.1 eV.", "The formation energy is relative to hcp Mg, fcc Cu and tetragonal In."], "caution": "Some of these results are doubtful; see the notes after them.", "structure": {"cell": {"a": 4.372, "c": 7.965}, "sites": [["Mg", "2c", "1/3", "2/3", 0.25], ["Cu", "4f", "1/3", "2/3", 0.5924], ["In", "2a", 0, 0, 0]], "relaxed_in": "r²SCAN", "before_relaxation": {"source": "a calculated one from the Alexandria database", "space_group": "P6_3/mmc", "cell": {"a": 4.466, "c": 8.174}, "sites": [["Mg", "2c", "1/3", "2/3", 0.25], ["Cu", "4f", "1/3", "2/3", 0.5946], ["In", "2a", 0, 0, 0]]}}, "values": {"formation_energy_eV_per_atom": -0.105, "energy_above_hull_meV_per_atom": 21, "cohesive_energy_eV_per_atom": 3.08, "band_gap_eV": 0.0, "states_at_fermi_level_per_eV_per_atom": 0.27, "unenhanced_sommerfeld_coefficient_mJ_per_K2_per_mol_of_atoms": 0.63, "density_g_per_cm3": 6.71, "volume_Å3_per_atom": 16.48, "magnetic_order": "none", "dimensions_of_bonding": 3, "is_polar": false, "nearest_neighbours_Å": {"Cu–Cu": 2.51, "Cu–In": 2.63, "Mg–Cu": 2.73}, "neighbours": {"Mg": "8 Cu (2 at 2.73 and 6 at 2.82 Å) and 6 In at 3.22 Å", "Cu": "4 Cu (1 at 2.51 and 3 at 2.92 Å), 3 In at 2.63 Å and 4 Mg (1 at 2.73 and 3 at 2.82 Å)", "In": "6 Cu at 2.63 Å and 6 Mg at 3.22 Å"}, "shortest_distances_of_other_pairs_Å": {"In–In": 3.98}, "lowest_mixture_of_other_formulas": [{"formula": "Mg2Cu3In", "space_group": "P6_3/mmc", "share_of_atoms": 0.429, "formation_energy_eV_per_atom": -0.133, "structure_is_by_analogy": true}, {"formula": "MgCu2In2", "space_group": "P-3m1", "share_of_atoms": 0.357, "formation_energy_eV_per_atom": -0.12, "structure_is_by_analogy": true}, {"formula": "MgCu4In", "space_group": "F-43m", "share_of_atoms": 0.214, "formation_energy_eV_per_atom": -0.121, "structure_is_from": "the Materials Project"}], "energy_above_that_mixture_meV_per_atom": 21}, "notes_on_the_results": {"notes": ["Learned potentials relaxed some other structures of this formula and put them higher, and DFT didn't calculate them, so one may still be lower. The nearest is in space group Fm-3m, and is estimated to lie about 10 meV per atom higher.", "The relaxed crystal is itself among the listed phases, one from Alexandria.", "No lower state came from starting with parallel spins."]}, "run_times": {"relaxation_and_ground_state": ["The learned potential PET-MAD, first guess at the structure, which DFT may not use (8 atoms): 12 s on 4 vCPUs (AMD EPYC).", "r²SCAN single point, 5 runs (8 atoms): from 6 s (320 k-points, light settings) to 12 s (320 k-points, spin-polarised, light settings) on 4 vCPUs (AMD EPYC), summing to 50 s.", "r²SCAN relaxation (8 atoms, 405 k-points, 5 steps): 18 s on 4 vCPUs (AMD EPYC).", "r²SCAN relaxation (8 atoms, 847 k-points, 6 steps): 12 s on 16 vCPUs (AMD EPYC).", "r²SCAN single point with band energies (8 atoms, 405 k-points, bands at 155 k-points): 20 s on 4 vCPUs (AMD EPYC).", "Together these used 9.9 vCPU-minutes."]}}